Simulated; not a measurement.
{"formula": "La2Ni3RhSn4", "space_group": "P-4m2", "property": "plasma frequency and Fermi velocity", "method": {"name": "r²SCAN", "program": "The DFT code and BoltzTraP2 26.3.1", "known_error": "In our tests on 28 metals, its plasma frequencies missed the measured ones by 13% in the median and were mostly too high, most of all in the magnets Fe and FeSn, at 1.7 and 2.6 times the measured."}, "notes": ["BoltzTraP2 interpolated the bands from 654 irreducible k-points. The sums over the Fermi surface are at 300 K, without spin–orbit coupling. The plasma frequency is Drude's, unscreened. All electrons are taken to have one mean free path λ, which isn't calculated. Correlations that make electrons heavier are left out.", "These are the figures of the magnetic order that is given, and can change much with that order.", "The remaining notes are on the crystal's structure and ground state.", "r²SCAN can give a metal moments that are too large, or that the real one lacks, and can choose the wrong order."], "caution": "The crystal's structure or ground state is in some doubt; see the notes after the results.", "values": {"plasma_frequency_eV": 3.93, "rms_fermi_velocity_1e5_m_per_s": 4.71, "resistivity_times_mean_free_path_1e-16_ohm_m2": 15.7, "lowest_plasma_frequency_eV": 3.22, "highest_plasma_frequency_eV": 4.24, "resistivity_times_mean_free_path_along_best_axis_1e-16_ohm_m2": 13.4, "resistivity_times_mean_free_path_along_worst_axis_1e-16_ohm_m2": 23.8, "spin_polarisation_of_current_percent": 13}, "structure": {"cell": {"a": 4.469, "c": 10.362}, "sites": [["La", "2g", 0, 0.5, 0.2447], ["Ni", "1a", 0, 0, 0], ["Ni", "2g", 0, 0.5, 0.6243], ["Rh", "1b", 0.5, 0.5, 0], ["Sn", "1c", 0.5, 0.5, 0.5], ["Sn", "1d", 0, 0, 0.5], ["Sn", "2g", 0, 0.5, 0.8683]], "relaxed_in": "r²SCAN", "starting_structure": "a calculated one from the Alexandria database"}, "ground_state": {"method": "r²SCAN", "program": "dft", "energy_above_hull_meV_per_atom": 19, "magnetic_order": "ferromagnetic", "kind_of_order_is_decided_in_this_method": false}, "notes_on_the_results": {"notes": ["The plasma frequency is 4.24 eV in the ab plane and 3.22 along c, with a root mean square of 3.93.", "The resistivity times λ is 13.4 × 10⁻¹⁶ Ω m² in the ab plane and 23.8 along c, with a harmonic mean of 15.7.", "The mean plasma frequency is 2.96 eV for the majority spin and 2.59 eV for the minority spin, which add in squares. In these sums the two spins have 0.28 and 0.27 states per eV and atom, with root-mean-square velocities of 4.97 and 4.43 × 10⁵ m/s. With one relaxation time, the current's spin polarisation is 13%, in favour of the majority spin.", "The remaining notes are on the crystal's structure and ground state.", "The magnetic order is undecided, since the lowest states are too close to rank with confidence."]}, "run_times": {"this_property": ["r²SCAN single point with band energies, 7 runs (10 atoms, 512 k-points, spin-polarised): from 29 s (bands at 50 k-points) to 91 s (bands at 320 k-points) on 16 vCPUs (AMD EPYC), summing to 6.9 min.", "BoltzTraP2, band interpolation and Boltzmann transport, 4 runs (10 atoms): from 7 s (16 bands, 50 irreducible k-points) to 10 s (16 bands, 654 irreducible k-points) on 4 vCPUs (AMD EPYC), summing to 33 s.", "Together these used 1.9 vCPU-hours."]}}